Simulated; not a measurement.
{"material": "amorphous Ti₈₄Si₉Nb₇ oxide", "family": "optical oxide films and glasses", "design": {"base": "Ti", "second": "Nb", "second_percent": 7, "third": "Si", "third_percent": 9, "fourth": null, "fourth_percent": 0}, "nominal_atomic_percent": {"Nb": 2.31, "O": 67.05, "Si": 2.97, "Ti": 27.68}, "method": "One cell of this glass, which learned potentials quenched from the melt and DFT then relaxed. One cell's values scatter about the glass's. Springs kept the hot anions from pairing. So fast a quench leaves more disorder than a real glass has, and the composition may really crystallise or unmix. VASP then calculated the cells in r²SCAN+rVV10 at one k-point, without spin. A cell counts as relaxed if no force is over 0.15 eV/Å. A learned potential proposes how the ions follow a strain or a field, and directions in which it slides are pinned. That can leave one cell's modulus a fifth too high. The moduli are Voigt's averages, an upper bound. Neighbours are counted within 1.32 times the cation's usual distance to its three nearest anions, and their means are over the cations. The mean bond length averages each kind of bond's median. The formation energy is from the elements' crystals and molecules, whose runs had their own cutoff and k-meshes, with no correction. The electrons' responses are plain r²SCAN's. The spectrum is of independent electrons on a finer mesh, with the empty bands raised by HSE06's shift. Tauc's line is fitted where α is 30,000 to 200,000 per cm, and no gap is given where it ends well below the cells' lowest transitions. The index is at 633 nm, from ε∞ in a finite field, with that spectrum's dispersion.", "check_against_measurements": {"summary": "Against measurements on dense films and bulk glasses of oxides and oxynitrides, this method's mean error, and its root-mean-square error in a change, were: density 1% low and 5% (45 cases); Young's modulus 18% low and 21% (29 cases); index 1% high and 3% (34 cases); dielectric constant κ 3% low and 37% (76 cases); Tauc gap 13% low and 23% (31 cases, and 1 with no value). Over amorphous materials of all sorts, they were 1% high and 2% for 50 bond lengths, and 1% high and 13% for 53 coordination numbers. No formation energy or thermal conductivity was compared.", "properties": {"density": {"bar": "met", "least_change_taken_as_resolved": "12%"}, "Young's modulus": {"bar": "missed, with an error in a change of 21% (23% among films), against a bar of 11% and 64% for predicting no change", "least_change_taken_as_resolved": "26%"}, "refractive index": {"bar": "missed, with an error in a change of 4.1% among films, against a bar of 3.5% and 19% for predicting no change", "least_change_taken_as_resolved": "7%"}, "dielectric constant κ": {"bar": "missed, with an error in a change of 37% (45% among films), against a bar of 15% and 90% for predicting no change", "least_change_taken_as_resolved": "57%"}, "Tauc gap": {"bar": "missed, with an error in a change of 23%, against a bar of 9% and 39% for predicting no change", "least_change_taken_as_resolved": "26%"}, "mean bond length": {"bar": "missed, with an error in a change of 2.7% among films, against a bar of 2% and 22% for predicting no change", "least_change_taken_as_resolved": "4%"}, "mean coordination number": {"bar": "missed, with an error in a change of 13% (15% among films), against a bar of 10% and 69% for predicting no change", "least_change_taken_as_resolved": "17%"}}}, "atoms_in_the_cell": {"Nb": 2, "O": 67, "Si": 3, "Ti": 28}, "density_g_per_cm3": 3.907, "youngs_modulus_gpa": 110.552, "mean_coordination": 5.424, "mean_bond_length_angstrom": 1.912, "formation_energy_ev_per_atom": -3.226, "bulk_modulus_gpa": 71.79, "shear_modulus_gpa": 44.458, "failures": [], "structure_from_the_learned_potential": {"cubic_cell_side_angstrom": 10.399, "positions_angstrom": {"Nb": [[4.924, 1.76, 6.772], [3.006, 4.469, 6.098]], "O": [[6.109, 0.539, 0.315], [1.4, 3.811, 0.868], [0.263, 6.168, 4.928], [5.503, 1.021, 2.634], [2.725, 7.517, 0.156], [4.4, 9.16, 1.607], [3.633, 8.597, 7.887], [0.341, 9.402, 0.421], [7.234, 2.833, 3.958], [5.701, 1.191, 5.03], [7.227, 2.266, 6.832], [10.333, 1.662, 0.227], [4.215, 2.341, 0.432], [3.391, 10.262, 10.055], [1.439, 0.183, 5.097], [3.617, 5.087, 1.542], [3.827, 8.852, 5.332], [6.984, 5.05, 6.005], [9.551, 9.736, 6.591], [1.277, 8.19, 6.357], [8.234, 6.982, 9.702], [5.844, 6.732, 8.104], [9.618, 7.227, 1.961], [10.038, 3.968, 9.281], [8.515, 10.059, 8.877], [7.748, 6.495, 4.133], [4.76, 7.064, 3.35], [9.178, 4.348, 4.001], [1.789, 5.684, 6.993], [3.412, 0.769, 6.793], [7.677, 2.203, 9.478], [8.222, 1.126, 2.149], [5.464, 4.281, 9.707], [4.482, 3.162, 5.336], [8.325, 9.361, 1.016], [6.059, 10.186, 7.135], [0.939, 10.143, 8.402], [1.586, 3.179, 5.982], [5.656, 4.713, 3.527], [2.085, 0.94, 1.455], [3.537, 2.625, 2.891], [6.328, 7.874, 5.674], [6.654, 8.783, 2.914], [9.629, 6.555, 7.137], [2.729, 5.016, 9.393], [0.153, 0.192, 2.974], [2.162, 2.138, 9.198], [9.423, 4.014, 6.495], [7.975, 10.211, 4.623], [2.688, 4.825, 4.256], [3.385, 0.113, 3.359], [5.386, 1.674, 8.636], [4.342, 5.921, 5.988], [7.811, 4.802, 8.627], [1.305, 5.811, 2.258], [3.922, 3.434, 7.572], [9.526, 1.647, 5.067], [1.031, 2.807, 3.426], [1.976, 8.161, 3.288], [9.754, 1.703, 7.803], [9.165, 3.774, 1.362], [6.451, 3.129, 1.672], [0.304, 6.513, 9.988], [5.296, 6.921, 0.363], [9.596, 8.397, 4.222], [7.054, 5.566, 1.496], [5.828, 8.952, 9.196]], "Si": [[9.799, 0.098, 7.974], [0.711, 6.713, 6.41], [10.351, 3.309, 0.35]], "Ti": [[9.375, 5.763, 8.852], [6.88, 10.36, 1.925], [3.487, 3.401, 9.39], [1.782, 1.049, 3.391], [5.376, 8.41, 7.325], [5.312, 2.646, 3.687], [6.075, 2.642, 10.39], [7.8, 4.206, 2.461], [5.816, 6.028, 5.0], [9.493, 8.003, 0.403], [0.012, 3.198, 5.067], [0.498, 7.087, 3.273], [8.52, 2.994, 8.043], [7.566, 1.544, 5.153], [9.665, 0.308, 1.364], [8.653, 5.415, 5.439], [5.201, 5.885, 2.012], [1.965, 5.903, 0.367], [4.205, 8.508, 10.28], [1.699, 0.574, 9.92], [7.59, 8.369, 4.329], [3.96, 0.728, 1.469], [10.006, 10.058, 4.884], [2.613, 9.451, 6.522], [6.701, 0.177, 8.891], [3.68, 8.647, 3.472], [6.445, 5.939, 9.533], [2.35, 4.062, 2.65]]}}, "structure_relaxed_by_dft": {"cubic_cell_side_angstrom": 10.446, "positions_angstrom": {"Nb": [[4.947, 1.776, 6.795], [3.027, 4.486, 6.115]], "O": [[6.128, 0.55, 0.316], [1.38, 3.824, 0.901], [0.261, 6.21, 4.958], [5.525, 1.022, 2.635], [2.772, 7.532, 0.156], [4.446, 9.208, 1.613], [3.669, 8.647, 7.855], [0.333, 9.443, 0.448], [7.265, 2.856, 3.987], [5.741, 1.202, 5.05], [7.252, 2.284, 6.859], [10.37, 1.668, 0.241], [4.241, 2.344, 0.417], [3.407, 10.289, 10.106], [1.447, 0.175, 5.104], [3.627, 5.11, 1.548], [3.823, 8.895, 5.29], [7.024, 5.075, 6.016], [9.619, 9.805, 6.632], [1.292, 8.231, 6.386], [8.278, 7.006, 9.773], [5.868, 6.766, 8.168], [9.663, 7.28, 1.99], [10.074, 3.992, 9.336], [8.531, 10.135, 8.915], [7.781, 6.542, 4.169], [4.794, 7.102, 3.342], [9.228, 4.377, 4.015], [1.825, 5.719, 7.006], [3.45, 0.766, 6.808], [7.696, 2.237, 9.506], [8.251, 1.109, 2.181], [5.506, 4.305, 9.777], [4.489, 3.158, 5.347], [8.347, 9.408, 1.0], [6.086, 10.237, 7.179], [0.908, 10.208, 8.486], [1.579, 3.205, 6.017], [5.68, 4.741, 3.548], [2.101, 0.956, 1.453], [3.579, 2.649, 2.887], [6.345, 7.913, 5.713], [6.702, 8.835, 2.949], [9.706, 6.574, 7.198], [2.714, 5.002, 9.46], [0.144, 0.188, 2.981], [2.169, 2.145, 9.253], [9.454, 4.025, 6.506], [8.011, 10.256, 4.682], [2.663, 4.827, 4.276], [3.387, 0.108, 3.345], [5.414, 1.697, 8.67], [4.368, 5.92, 5.99], [7.854, 4.837, 8.67], [1.307, 5.841, 2.263], [3.93, 3.437, 7.598], [9.573, 1.657, 5.078], [1.056, 2.792, 3.447], [1.984, 8.192, 3.284], [9.78, 1.732, 7.845], [9.188, 3.778, 1.361], [6.479, 3.133, 1.687], [0.308, 6.552, 10.061], [5.343, 6.956, 0.381], [9.634, 8.444, 4.261], [7.082, 5.57, 1.51], [5.838, 9.004, 9.243]], "Si": [[9.829, 0.125, 8.023], [0.73, 6.747, 6.446], [10.384, 3.319, 0.356]], "Ti": [[9.426, 5.796, 8.915], [6.911, 10.39, 1.927], [3.493, 3.396, 9.422], [1.78, 1.032, 3.39], [5.415, 8.441, 7.373], [5.34, 2.646, 3.7], [6.105, 2.663, 10.436], [7.823, 4.201, 2.469], [5.857, 6.054, 5.016], [9.534, 8.048, 0.427], [0.022, 3.207, 5.081], [0.507, 7.111, 3.291], [8.545, 3.026, 8.067], [7.606, 1.556, 5.183], [9.698, 0.31, 1.373], [8.705, 5.437, 5.45], [5.222, 5.899, 2.021], [1.971, 5.933, 0.379], [4.252, 8.541, 10.339], [1.717, 0.566, 9.976], [7.628, 8.415, 4.374], [3.991, 0.738, 1.466], [10.046, 10.109, 4.913], [2.64, 9.492, 6.49], [6.709, 0.197, 8.929], [3.698, 8.681, 3.444], [6.491, 5.969, 9.593], [2.366, 4.065, 2.654]]}}, "run_times": ["melt and quench on the learned potential PET-MAD-S 1.6 (with VASP's single points, to correct its pressure), 6 runs (97 to 101 atoms): 8,359 to 9,121 s each on 4 vCPUs (AMD EPYC).", "r²SCAN+rVV10 relaxation in VASP, 6 runs (97 to 101 atoms): 606 to 5,311 s each on 16 vCPUs (AMD EPYC, Intel Xeon).", "r²SCAN response to a field in VASP, 4 runs (97 to 100 atoms): 1,933 to 2,240 s each on 16 vCPUs (AMD EPYC).", "r²SCAN+rVV10 force constants in VASP, 4 runs (97 to 100 atoms): 560 to 2,100 s each on 16 vCPUs (AMD EPYC, Intel Xeon).", "r²SCAN+rVV10 elastic constants in VASP, 6 runs (97 to 101 atoms): 1,659 to 3,658 s each on 16 vCPUs (AMD EPYC, Intel Xeon).", "HSE06 levels in VASP, 4 runs (97 to 100 atoms): 181 to 330 s each on 16 vCPUs (AMD EPYC, Intel Xeon).", "r²SCAN optical spectrum in VASP, 4 runs (97 to 100 atoms): 592 to 929 s each on 16 vCPUs (AMD EPYC, Intel Xeon)."]}